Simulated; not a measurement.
{"formula": "Au4Ga3Sn", "space_group": "Pmm2", "property": "Mössbauer parameters", "of": {"nucleus": "197Au"}, "method": {"name": "r²SCAN", "program": "our DFT code", "known_error": "Those of linear gold(I) were 11 to 38% too small, and those of square-planar gold(III) up to 1.9 mm/s off, most of all where the measured one is near zero."}, "notes": ["Spin–orbit coupling is left out, which can move the gradients at and beside Au and Sn. In our tests it moved some heavy elements' by next to nothing, and Bi's in Bi₂Se₃ by over half.", "Where the asymmetry is near 1, the signs and Vzz's axis say little.", "The line was fitted to shifts from −1.47 to +2.45 mm/s, so one outside that range may be further off."], "caution": "The crystal's structure or ground state is in some doubt; see the notes after the results.", "structure": {"cell": {"a": 3.563, "b": 4.031, "c": 10.577}, "sites": [["Au", "1a", 0, 0, 0], ["Au", "1b", 0, 0.5, 0.1999], ["Au", "1c", 0.5, 0, 0.4852], ["Au", "1d", 0.5, 0.5, 0.6767], ["Ga", "1a", 0, 0, 0.7276], ["Ga", "1b", 0, 0.5, 0.4454], ["Ga", "1c", 0.5, 0, 0.2398], ["Sn", "1d", 0.5, 0.5, 0.9343]], "relaxed_in": "r²SCAN", "starting_structure": "a guess, made by putting other elements into another crystal's structure, and relaxing or resizing it with learned potentials"}, "values": {"sites": {"Au1": {"isomer_shift_mm_per_s": null, "quadrupole_splitting_mm_per_s": 0.9, "Vzz_1e21_V_per_m2": 8.03, "asymmetry": 0.57, "Vzz_axis": "along a"}, "Au2": {"isomer_shift_mm_per_s": null, "quadrupole_splitting_mm_per_s": -1.04, "Vzz_1e21_V_per_m2": -8.65, "asymmetry": 0.91, "Vzz_axis": "along b"}, "Au3": {"isomer_shift_mm_per_s": null, "quadrupole_splitting_mm_per_s": 1.18, "Vzz_1e21_V_per_m2": 10.8, "asymmetry": 0.45, "Vzz_axis": "along a"}, "Au4": {"isomer_shift_mm_per_s": null, "quadrupole_splitting_mm_per_s": 1.2, "Vzz_1e21_V_per_m2": 11.3, "asymmetry": 0.14, "Vzz_axis": "along a"}}}, "ground_state": {"method": "r²SCAN", "program": "our DFT code", "energy_above_hull_meV_per_atom": 78, "magnetic_order": "none"}, "repeats": [{"of": "a Mössbauer calculation", "report": ["Where the record gives no value, any figure that this repeat has for it isn't a value either.", "Mössbauer parameters of ¹⁹⁷Au, by VASP in r²SCAN, for the crystal at rest and without moments. Every atom is held where it was in our DFT code's calculation of the quadrupole splitting.", "Au1: quadrupole splitting +1.06 mm/s, from Vzz = +8.94 along a and η = 0.87.", "Au2: quadrupole splitting −1.18 mm/s, from Vzz = −9.79 along b and η = 0.94.", "Au3: quadrupole splitting +1.34 mm/s, from Vzz = +12.1 along a and η = 0.49.", "Au4: quadrupole splitting +1.40 mm/s, from Vzz = +13.2 along a and η = 0.18.", "The isomer shift isn't repeated, since VASP gives no density at a nucleus.", "Vzz is in 10²¹ V/m², and the splitting is for Q = +547 mb.", "Spin–orbit coupling is left out, which can move the gradients at and beside Au and Sn.", "The number of sites follows from the structure, which the repeat holds, so it isn't checked.", "In our repeats of about 150 crystals, VASP's gradients of over 10²¹ V/m² at Os to Hg differed in size from those of our DFT code by a median 19%, and were the larger four times in five."]}], "notes_on_the_results": {"notes": ["The parameters are for atoms at rest. Velocities are for the γ ray of 77.3 keV. The splitting has the sign of eQVzz, for the ground level's tabulated quadrupole moment Q of +547 mb (Stone, IAEA, INDC(NDS)-0833, 2021). A site's number counts its element's sites in the structure's order.", "At Au1 the isomer shift comes out as +3.51 mm/s.", "At Au2 the isomer shift comes out as +3.98 mm/s.", "At Au3 the isomer shift comes out as +3.93 mm/s.", "At Au4 the isomer shift comes out as +3.17 mm/s.", "By Löwdin's projections in our DFT code, Au2's d orbitals hold 9.60 electrons, and dxy + dx²−y² − (dxz + dyz)/2 − dz² is +0.02, with z along the axis of Vzz; Au3's d orbitals hold 9.59 electrons, and dxy + dx²−y² − (dxz + dyz)/2 − dz² is −0.02, with z along the axis of Vzz; Au4's d orbitals hold 9.59 electrons, and dxy + dx²−y² − (dxz + dyz)/2 − dz² is −0.02, with z along the axis of Vzz. These counts move charge from anions to cations, so they compare only between sites with like neighbours, and to about 0.03 electron. A positive imbalance makes Vzz more positive, but uneven p orbitals, which aren't counted, often outweigh it.", "The isomer shift is against a source in Pt, from the density at the nucleus by a straight line that is fitted to the measured shifts of 12 sites. It misses those by nearly a fifth of their range, so the shift isn't given as a value.", "The remaining notes are on the crystal's structure and ground state.", "The crystal's relaxation moved far from the starting structure."]}, "run_times": {"this_property": ["Our DFT code, r²SCAN single point with electric field gradients (8 atoms, 2,550 k-points): 5.1 min on 4 vCPUs (Intel Xeon).", "Our DFT code, r²SCAN single point with electric field gradients on a coarser k-mesh as a check (8 atoms, 1,152 k-points): 1.7 min on 4 vCPUs (Intel Xeon).", "Our DFT code, r²SCAN single point (8 atoms, 540 k-points): 62 s on 4 vCPUs (AMD EPYC).", "Together these used 31 vCPU-minutes."]}}